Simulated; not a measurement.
{"formula": "Ca8Mg2Au", "space_group": "C2/m", "property": "plasma frequency and Fermi velocity", "method": {"name": "r²SCAN", "program": "The DFT code and BoltzTraP2 26.3.1", "known_error": "In our tests on 28 metals, its plasma frequencies missed the measured ones by 13% in the median and were mostly too high, most of all in the magnets Fe and FeSn, at 1.7 and 2.6 times the measured."}, "notes": ["BoltzTraP2 interpolated the bands from 9976 irreducible k-points. The sums over the Fermi surface are at 300 K, without spin–orbit coupling. The plasma frequency is Drude's, unscreened. All electrons are taken to have one mean free path λ, which isn't calculated. Correlations that make electrons heavier are left out."], "values": {"plasma_frequency_eV": 3.04, "rms_fermi_velocity_1e5_m_per_s": 3.4, "resistivity_times_mean_free_path_1e-16_ohm_m2": 20.3, "lowest_plasma_frequency_eV": 2.95, "highest_plasma_frequency_eV": 3.17, "resistivity_times_mean_free_path_along_best_axis_1e-16_ohm_m2": 19.3, "resistivity_times_mean_free_path_along_worst_axis_1e-16_ohm_m2": 21.2}, "structure": {"cell": {"a": 19.369, "b": 5.733, "c": 7.315, "beta": 109.35}, "sites": [["Ca", "4i", 0.0929, 0, 0.4212], ["Ca", "4i", 0.145, 0, 0.9555], ["Ca", "4i", 0.2936, 0, 0.7135], ["Ca", "4i", 0.4836, 0, 0.2158], ["Mg", "4i", 0.3191, 0, 0.2801], ["Au", "2a", 0, 0, 0]], "relaxed_in": "r²SCAN", "starting_structure": "a calculated one from the Alexandria database"}, "ground_state": {"method": "r²SCAN", "program": "dft", "energy_above_hull_meV_per_atom": 52, "magnetic_order": "none"}, "notes_on_the_results": {"notes": ["The plasma frequency is 3.17 eV at 5° from a, 3.01 at 5° from the normal to the ab plane and 2.95 along b, with a root mean square of 3.04. On their own k-mesh, these sums have 1.07 states per eV and atom at the Fermi level.", "The resistivity times λ is 19.3 × 10⁻¹⁶ Ω m² at 6° from a, 20.4 along b and 21.2 at 6° from the normal to the ab plane, with a harmonic mean of 20.3."]}, "run_times": {"this_property": ["r²SCAN single point with band energies, 17 runs (11 atoms, 144 k-points): from 12 s (bands at 58 k-points) to 75 s (bands at 1,663 k-points) on 16 vCPUs, summing to 12 min.", "BoltzTraP2, band interpolation and Boltzmann transport, 4 runs (11 atoms, 9 bands): from 2 s (58 irreducible k-points) to 7 s (1,214 irreducible k-points) on 4 vCPUs (AMD EPYC), summing to 16 s.", "BoltzTraP2, band interpolation and Boltzmann transport, 2 runs (11 atoms, 9 bands): 32 s (3,302 irreducible k-points) and 4.2 min (9,976 irreducible k-points) on 32 vCPUs (AMD EPYC).", "Together these used 5.8 vCPU-hours."]}}